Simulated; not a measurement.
{"formula": "Ce3InC", "space_group": "Pm-3m", "property": "plasma frequency and Fermi velocity", "method": {"name": "r²SCAN", "program": "The DFT code and BoltzTraP2 26.3.1", "known_error": "In our tests on 28 metals, its plasma frequencies missed the measured ones by 13% in the median and were mostly too high, most of all in the magnets Fe and FeSn, at 1.7 and 2.6 times the measured."}, "notes": ["BoltzTraP2 interpolated the bands from 70 irreducible k-points. The sums over the Fermi surface are at 300 K, without spin–orbit coupling. The plasma frequency is Drude's, unscreened. All electrons are taken to have one mean free path λ, which isn't calculated. Correlations that make electrons heavier are left out.", "These are the figures of the magnetic order that is given, and can change much with that order.", "Where Ce's 4f states lie at the Fermi level, their correlation can make the real velocity and plasma frequency far lower.", "The remaining notes are on the crystal's structure and ground state.", "r²SCAN leaves the 4f electron of trivalent Ce at the Fermi level, which can make an insulator a metal. A partly filled 4f shell has several states in r²SCAN, and a calculation can end in one that is up to 0.1 eV per atom above the lowest.", "r²SCAN can give a metal moments that are too large, or that the real one lacks, and can choose the wrong order."], "caution": "The crystal's structure or ground state is in some doubt; see the notes after the results.", "structure": {"cell": {"a": 5.045}, "sites": [["Ce", "3c", 0, 0.5, 0.5], ["In", "1a", 0, 0, 0], ["C", "1b", 0.5, 0.5, 0.5]], "relaxed_in": "r²SCAN", "starting_structure": "a measured one from the Crystallography Open Database"}, "values": {"plasma_frequency_eV": 1.88, "rms_fermi_velocity_1e5_m_per_s": 1.95, "resistivity_times_mean_free_path_1e-16_ohm_m2": 32.4, "spin_polarisation_of_current_percent": -32}, "ground_state": {"method": "r²SCAN", "program": "dft", "energy_above_hull_meV_per_atom": 0, "magnetic_order": "ferromagnetic"}, "notes_on_the_results": {"notes": ["The mean plasma frequency is 1.10 eV for the majority spin and 1.52 eV for the minority spin, which add in squares. In these sums the two spins have 0.68 and 0.23 states per eV and atom, with root-mean-square velocities of 1.32 and 3.17 × 10⁵ m/s. With one relaxation time, the current's spin polarisation is 32%, in favour of the minority spin.", "The remaining notes are on the crystal's structure and ground state.", "Learned potentials relaxed some other structures of this formula and put them higher, and DFT didn't calculate them, so one may still be lower."]}, "run_times": {"this_property": ["r²SCAN single point with band energies, 2 runs (5 atoms, 1,024 k-points, spin-polarised): 44 s (bands at 35 k-points) and 49 s (bands at 70 k-points) on 4 vCPUs (AMD EPYC).", "r²SCAN single point with band energies (5 atoms, 1,024 k-points, bands at 320 k-points, spin-polarised): 15 s on 16 vCPUs (AMD EPYC).", "BoltzTraP2, band interpolation and Boltzmann transport, 2 runs (5 atoms, 19 bands): 6 s (35 irreducible k-points) and 6 s (70 irreducible k-points) on 4 vCPUs (AMD EPYC).", "Together these used 11 vCPU-minutes."]}}